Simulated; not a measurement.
{"formula": "Ag2ZnSiO4", "space_group": "Pc", "property": "dielectric response", "method": {"name": "r²SCAN perturbation theory, at 0 K", "program": "dft", "known_error": "In our tests against measurements, in r²SCAN, electronic permittivities under 5, in transition metals' compounds, were typically 10% off (4 crystals), and static ones under 20 were 4% off (85, mostly measured at room temperature)."}, "notes": ["In our tests on crystals that have gaps under 1.5 eV and no Pb or Bi, the electronic permittivity was up to 40% off.", "The indices and the reflectance, at normal incidence, hold well below the gap and above the vibrations, and the polarisability is by Clausius and Mossotti's relation. A single permittivity is a mean over directions, and the single index and the reflectance follow from the mean electronic permittivity. The principal indices are listed lowest first, and the birefringence is their spread.", "Tensors have x along a and y in the plane of a and b, and a Born tensor is that of the atom at its site's listed position, with a row for each direction of the field. An element's sites are numbered in the structure's order.", "The listed frequencies are harmonic, at Γ and transverse, with each degenerate set given once. Stability away from Γ wasn't calculated.", "The static permittivity is for a cell that keeps its shape, so it leaves out any part from a piezoelectric strain.", "The remaining notes are on the crystal's structure and ground state.", "r²SCAN puts Cu's and Ag's filled d levels too high, so such a compound's gap is typically 0.8 to 1.5 eV too narrow, and can close."], "values": {"static_permittivity": 9.47, "electronic_permittivity": 4.05, "ionic_permittivity": 5.42, "refractive_index": 2.01, "principal_refractive_indices": [2.003, 2.015, 2.02], "birefringence": 0.017, "reflectance_below_the_gap": 0.113, "electronic_polarisability_Å3_per_formula_unit": 12.5, "static_permittivity_tensor": [[9.63, 0, -0.21], [0, 10.5, 0], [-0.21, 0, 8.25]], "electronic_permittivity_tensor": [[4.08, 0, 0.01], [0, 4.01, 0], [0.01, 0, 4.06]], "born_charges_e": [{"site": "Ag1", "mean": 1.3, "tensor": [[1.42, -0.02, -0.03], [0.03, 1.15, -0.03], [0.01, -0.02, 1.33]]}, {"site": "Ag2", "mean": 1.32, "tensor": [[1.34, 0.01, 0.02], [0, 1.1, -0.01], [0.05, 0, 1.52]]}, {"site": "Zn", "mean": 2.22, "tensor": [[2.25, -0.01, 0.01], [-0.04, 2.22, 0.03], [0.05, 0.05, 2.18]]}, {"site": "Si", "mean": 3.13, "tensor": [[3.11, 0, 0.13], [-0.01, 3.1, 0.04], [-0.11, 0.1, 3.18]]}, {"site": "O1", "mean": -2.01, "tensor": [[-2.61, 0.08, -0.19], [0.11, -1.6, 0.05], [-0.16, 0.08, -1.83]]}, {"site": "O2", "mean": -1.98, "tensor": [[-1.74, -0.05, -0.18], [-0.05, -1.92, -0.38], [-0.22, -0.5, -2.28]]}, {"site": "O3", "mean": -1.99, "tensor": [[-1.77, -0.21, -0.08], [-0.18, -2.37, -0.16], [-0.04, -0.18, -1.83]]}, {"site": "O4", "mean": -1.99, "tensor": [[-2.01, -0.12, 0.32], [-0.14, -1.69, 0.24], [0.41, 0.31, -2.26]]}], "infrared_active_frequencies_cm-1": [40, 44, 52, 53, 55, 61, 67, 73, 74, 92, 110, 128, 130, 132, 157, 184, 191, 220, 224, 239, 258, 277, 287, 302, 316, 331, 343, 357, 390, 448, 451, 478, 481, 509, 514, 522, 550, 849, 855, 869, 883, 885, 895, 904, 929], "permittivity_that_each_adds": [0.02, 0.02, 0.01, 0.03, 0.0, 0.01, 0.02, 0.03, 0.02, 0.76, 0.47, 0.1, 0.01, 0.05, 0.08, 0.47, 0.13, 0.08, 0.57, 0.72, 0.26, 0.21, 0.13, 0.18, 0.01, 0.0, 0.01, 0.0, 0.0, 0.02, 0.09, 0.02, 0.02, 0.14, 0.03, 0.18, 0.0, 0.0, 0.03, 0.06, 0.12, 0.14, 0.16, 0.0, 0.02], "other_optical_frequencies_cm-1": [], "highest_polar_longitudinal_frequency_cm-1": 955}, "structure": {"cell": {"a": 5.468, "b": 5.454, "c": 8.779, "beta": 127.53}, "sites": [["Ag", "2a", 0, 0.1992, 0], ["Ag", "2a", 0.2194, 0.2986, 0.7348], ["Zn", "2a", 0.4805, 0.1912, 0.4919], ["Si", "2a", 0.7337, 0.3117, 0.2436], ["O", "2a", 0.0643, 0.2892, 0.2812], ["O", "2a", 0.4735, 0.154, 0.0509], ["O", "2a", 0.6248, 0.4012, 0.7109], ["O", "2a", 0.7683, 0.2069, 0.4305]], "relaxed_in": "r²SCAN", "starting_structure": "a measured one from the Crystallography Open Database"}, "ground_state": {"method": "r²SCAN", "program": "dft", "energy_above_hull_meV_per_atom": 15, "magnetic_order": "none"}, "notes_on_the_results": {"notes": ["Of the 5.42 that the ions add to the mean permittivity, 0.76 comes from the vibration at 92 cm⁻¹ (kinetic energy 43% Ag, 28% Zn and 20% O), 0.72 from that at 239 cm⁻¹ (52% O and 37% Zn) and 0.57 from that at 224 cm⁻¹ (68% O, 13% Ag and 11% Zn). The polar vibrations' mean frequency, weighted by what each adds and taken over inverse squares, is 159 cm⁻¹. That leaves out those under 67 cm⁻¹, which together add only 0.08.", "The lowest optical vibration's kinetic energy is 83% Ag, and the highest one's 63% O and 37% Si."]}, "run_times": {"this_property": ["r²SCAN DFPT Γ-point phonons, permittivity and Born charges with their ground state (16 atoms, 120 k-points, 480-point k-mesh for the field's response in a reduced basis): 34 min on 16 vCPUs (AMD EPYC)."]}}